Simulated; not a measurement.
{"formula": "Sc2CoIn8", "space_group": "P4/mmm", "property": "electric field gradients and quadrupole couplings", "method": {"name": "r²SCAN", "program": "dft", "known_error": "In our tests on 74 crystals, 83 quadrupole couplings of various elements lay typically 10% from the measured ones, and within 25% four times in five, though small ones can be far off."}, "notes": ["The gradients are for atoms at rest. Vzz is the tensor's principal value of largest size. A coupling is the size of eQVzz/h, for the isotope's tabulated quadrupole moment Q (Stone, IAEA, INDC(NDS)-0833, 2021). A site's number counts its element's sites in the structure's order.", "Spin–orbit coupling is left out, which can move the gradients at and beside In. In our tests it moved some heavy elements' by next to nothing, and Bi's in Bi₂Se₃ by over half."], "caution": "Some of these results are doubtful; see the notes after them.", "structure": {"cell": {"a": 4.476, "c": 11.829}, "sites": [["Sc", "2g", 0, 0, 0.3084], ["Co", "1a", 0, 0, 0], ["In", "2e", 0, 0.5, 0.5], ["In", "2h", 0.5, 0.5, 0.3084], ["In", "4i", 0, 0.5, 0.1224]], "relaxed_in": "r²SCAN", "starting_structure": "a calculated one from the Alexandria database"}, "values": {"sites": {"Sc": {"Vzz_1e21_V_per_m2": 0.02}, "Co": {"Vzz_1e21_V_per_m2": 1.17, "asymmetry": 0.0, "isotope": "59Co", "quadrupole_coupling_size_MHz": 11.9, "highest_NQR_line_MHz": 2.55}, "In1": {"Vzz_1e21_V_per_m2": 10.5, "asymmetry": 0.14, "Vzz_axis": "at right angles to c", "isotope": "115In", "quadrupole_coupling_size_MHz": 196, "highest_NQR_line_MHz": 32.7}, "In2": {"Vzz_1e21_V_per_m2": 9.52, "asymmetry": 0.0, "Vzz_axis": "along c", "isotope": "115In", "quadrupole_coupling_size_MHz": 178, "highest_NQR_line_MHz": 29.6}, "In3": {"Vzz_1e21_V_per_m2": 17.8, "asymmetry": 0.52, "Vzz_axis": "at right angles to c", "isotope": "115In", "quadrupole_coupling_size_MHz": 332, "highest_NQR_line_MHz": 54.1}}}, "ground_state": {"method": "r²SCAN", "program": "dft", "energy_above_hull_meV_per_atom": 0, "magnetic_order": "none"}, "notes_on_the_results": {"notes": ["By Löwdin's projections, In1's p orbital along the axis of Vzz holds 0.59 electrons, and the two across it 0.77 each on average; In2's p orbital along the axis of Vzz holds 0.62 electrons, and the two across it 0.78 each on average; In3's p orbital along the axis of Vzz holds 0.56 electrons, and the two across it 0.79 each on average. These counts move charge from anions to cations, so they compare only between sites with like neighbours, and to about 0.03 electron. In our tests such counts followed large changes of a gradient, but not always those of about 10%.", "At Sc and Co, a coarser mesh of k-points may change the gradient by up to a quarter, or by 0.04 × 10²¹ V/m² where it is small.", "At Sc the asymmetry comes out as 0.00, and 45Sc's coupling and highest NQR line as 0.111 and 0.024 MHz. Only Vzz is given as a value, and it shows only that the gradient is near zero, since in a metal so small a one may be mostly the k-mesh's noise."]}, "run_times": {"this_property": ["r²SCAN single point with electric field gradients (11 atoms, 784 k-points): 15 s on 16 vCPUs (AMD EPYC).", "r²SCAN single point with electric field gradients (11 atoms, 384 k-points): 29 s on 4 vCPUs (AMD EPYC).", "r²SCAN single point (11 atoms, 512 k-points): 40 s on 4 vCPUs (AMD EPYC).", "Together these used 8.6 vCPU-minutes."]}}